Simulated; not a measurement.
{"formula": "Ca2Au4InGe3", "space_group": "P-4m2", "property": "Mössbauer parameters", "of": {"nucleus": "197Au"}, "method": {"name": "r²SCAN", "program": "dft", "known_error": "Those of linear gold(I) were 11 to 38% too small, and those of square-planar gold(III) up to 1.9 mm/s off, most of all where the measured one is near zero."}, "notes": ["Spin–orbit coupling is left out, which can move the gradients at and beside Au and In. In our tests it moved some heavy elements' by next to nothing, and Bi's in Bi₂Se₃ by over half.", "The line was fitted to shifts from −1.47 to +2.45 mm/s, so one outside that range may be further off."], "caution": "Some of these results are doubtful; see the notes after them.", "structure": {"cell": {"a": 4.354, "c": 11.196}, "sites": [["Ca", "2g", 0, 0.5, 0.2318], ["Au", "1a", 0, 0, 0], ["Au", "1b", 0.5, 0.5, 0], ["Au", "2g", 0, 0.5, 0.6489], ["In", "1c", 0.5, 0.5, 0.5], ["Ge", "1d", 0, 0, 0.5], ["Ge", "2g", 0, 0.5, 0.8698]], "relaxed_in": "r²SCAN", "starting_structure": "a calculated one from the Alexandria database"}, "values": {"sites": {"Au1": {"isomer_shift_mm_per_s": null, "quadrupole_splitting_mm_per_s": -0.44, "Vzz_1e21_V_per_m2": -4.16, "asymmetry": 0, "Vzz_axis": "along c"}, "Au2": {"isomer_shift_mm_per_s": null, "quadrupole_splitting_mm_per_s": -0.38, "Vzz_1e21_V_per_m2": -3.6, "asymmetry": 0, "Vzz_axis": "along c"}, "Au3": {"isomer_shift_mm_per_s": null, "quadrupole_splitting_mm_per_s": -1.2, "Vzz_1e21_V_per_m2": -11.2, "asymmetry": 0.28, "Vzz_axis": "along c (towards a neighbouring Ge)"}}}, "ground_state": {"method": "r²SCAN", "program": "dft", "energy_above_hull_meV_per_atom": 53, "magnetic_order": "none"}, "notes_on_the_results": {"notes": ["The parameters are for atoms at rest. Velocities are for the γ ray of 77.3 keV. The splitting has the sign of eQVzz, for the ground level's tabulated quadrupole moment Q of +547 mb (Stone, IAEA, INDC(NDS)-0833, 2021). A site's number counts its element's sites in the structure's order.", "At Au1 the isomer shift comes out as +2.15 mm/s.", "At Au2 the isomer shift comes out as +2.15 mm/s.", "At Au2, a coarser mesh of k-points changes the quadrupole splitting by 0.06 mm/s.", "At Au3 the isomer shift comes out as +3.88 mm/s.", "By Löwdin's projections in the DFT code, Au1's d orbitals hold 9.61 electrons, and dxy + dx²−y² − (dxz + dyz)/2 − dz² is +0.02, with z along the axis of Vzz; Au2's d orbitals hold 9.61 electrons, and dxy + dx²−y² − (dxz + dyz)/2 − dz² is +0.03, with z along the axis of Vzz; Au3's d orbitals hold 9.60 electrons, and dxy + dx²−y² − (dxz + dyz)/2 − dz² is +0.04, with z along the axis of Vzz. These counts move charge from anions to cations, so they compare only between sites with like neighbours, and to about 0.03 electron. A positive imbalance makes Vzz more positive, but uneven p orbitals, which aren't counted, often outweigh it.", "The isomer shift is against a source in Pt, from the density at the nucleus by a straight line that is fitted to the measured shifts of 12 sites. It misses those by nearly a fifth of their range, so the shift isn't given as a value."]}, "run_times": {"this_property": ["r²SCAN single point with electric field gradients (10 atoms, 1,960 k-points): 87 s on 4 vCPUs (Intel Xeon).", "r²SCAN single point with electric field gradients on a coarser k-mesh as a check (10 atoms, 864 k-points): 61 s on 4 vCPUs (Intel Xeon).", "r²SCAN single point (10 atoms, 384 k-points): 52 s on 4 vCPUs (AMD EPYC).", "Together these used 13 vCPU-minutes."]}}